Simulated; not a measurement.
{"property": "adsorption energy", "adsorbate": "AlMe3", "adsorbate_name": "trimethylaluminium", "adsorbate_formula": "C3H9Al", "surface": "bare NiSi(010), in the setting Pnma, whose b is the shortest axis", "series": ["Adsorption of the methylaluminium chlorides on bare NiSi(010), in the setting Pnma, whose b is the shortest axis, changing the number of Cl", "Adsorption of compounds of Al on bare NiSi(010), in the setting Pnma, whose b is the shortest axis, changing the ligands", "Adsorption of the compounds MMe3 on bare NiSi(010), in the setting Pnma, whose b is the shortest axis, changing the central atom M", "Adsorption of AlMe3 on bare silicides and aluminides, changing the compound"], "definition": "The energy of the slab with one adsorbate, less those of the relaxed clean slab and the free adsorbate, so that a negative one means binding. It has no zero-point, thermal or spin–orbit term.", "method": "Plane-wave PAW DFT, with a dipole correction and Gaussian smearing of 0.2 eV, extrapolated to none. r²SCAN+rVV10 relaxed the slabs at a cutoff of 570 eV with a shifted 2×2 mesh, and their energies are single points with a shifted 3×3 mesh. rev-vdW-DF2 and vdW-DF2 each relaxed the lowest structure and its references again, with no search of its own (so a looser form may be lower in it) and with the slab scaled to its own lattice, at 510 eV (570 for vdW-DF2). The free adsorbate is in a box, at Γ with 0.01 eV of smearing, relaxed from a conformer that the learned potential OrbMol chose. The DFT code's cutoffs are the middle of a smooth edge, and its single points have its search for lower electronic states. The slab's runs have no spin.", "slab": "The slab was cut from the bulk crystal, with 5 atomic layers. The lowest 2 are held at the bulk's places. Its cell has 40 Ni and 40 Si, and one adsorbate on one side, which is 0.89 per nm².", "search": "The learned potential PET-MAD with D3 and another learned potential proposed poses from 240 starts and 48 further moves. DFT took a few steps in 16 trials, and went on to relax 8. The search was for the whole molecule, and didn't look for its reactions, whose products may lie much lower. Starts were put in contact, so a barrier may lie between the gas and a structure here.", "known_errors": "This sort of face wasn't checked against measurements. On others r²SCAN+rVV10 mostly bound small adsorbates too strongly, with mean errors of 23% for atoms, radicals and CO on bare metals, 31% for other molecules there and 41% on bare conducting compounds. Against the RPA on its own structures, on Cu, Ru, Mo and TiN, r²SCAN+rVV10 bound molecules more strongly by 0.42 eV on average (44%, in 38 cases), and atoms and radicals by 0.45 eV (12%, in 17). rev-vdW-DF2 did so by 21% and 13%. In 70 random cases, two searches that were at least as thorough as this one differed by over 0.05 eV in five (by up to 1.2 eV, or about 50%), and in a sixth only one of them found a minimum with the molecule whole. So a lower structure is missed in a few per cent or more. In 25 cases, 1.3 to 2 times the area moved the energy by 0.02 eV on average (1%), and 0.19 at most. On ten metallic faces two more held layers moved CO's and O's energies by 0.06 eV on average (2%), and by 0.13 at most.", "notes": ["This five-layer slab takes a (1×2) distortion of up to 0.5 Å, which is calculated and not a measured one, and an adsorbate can change it.", "The energies count from a single molecule, but its vapour can be largely dimers or larger clusters, from which it would bind less strongly.", "The energies here count from a higher, metastable form."], "doubts": ["Some of these results are doubtful; see the notes after them."], "adsorption_energy_eV": {"r²SCAN+rVV10": -1.29, "rev-vdW-DF2": -1.02, "vdW-DF2": -0.33}, "agreement": "The 3 functionals agree on the sign. They span 0.96 eV, or 74% of r²SCAN+rVV10's value.", "the_same_from_half_of_Al2Me6_eV": {"r²SCAN+rVV10": -0.73, "rev-vdW-DF2": -0.58, "vdW-DF2": -0.11}, "lower_product_from_another_start": {"about": "So in r²SCAN+rVV10 the whole adsorbate is at best metastable. The barrier to this wasn't calculated and may be high, and other products may lie lower.", "binding": "It is split into C2H6Al (bonded to the surface's Ni and Si) and CH3 (bonded to the surface's Si). Within the adsorbate 1 Al–C and 1 C–H bonds opened and 1 Al–H bond formed.", "energy_from_the_same_zero_eV": {"r²SCAN+rVV10": -2.96, "rev-vdW-DF2": null, "vdW-DF2": -1.33}, "why_null": {"rev-vdW-DF2": "In that functional the slab distorted far from the adsorbate, so its energy isn't that of binding alone."}}, "log10_of_the_desorption_rate_per_s": {"about": "Only an estimate, which takes the binding energy for the barrier. Its prefactor of 1e16 per second is assumed, and could be off by two or three powers of ten. Each 0.1 eV of error in the energy is about another, and r²SCAN+rVV10 mostly binds too strongly, so the true rate is probably higher, and may lie outside the range. A reaction may come first.", "150 °C": {"r²SCAN+rVV10": 1, "range_over_the_functionals": [1, 12]}, "300 °C": {"r²SCAN+rVV10": 5, "range_over_the_functionals": [5, 13]}}, "in_r²SCAN+rVV10": {"geometry": {"about": "A bond here is a distance within 0.4 Å of the sum of two covalent radii, or 0.3 Å with H.", "binding": "Its Al is bonded to 2 Ni of the surface; 2 of its C are each bonded to 1 Ni of the surface.", "bonds_to_the_surface": {"adsorbate Al (which had bonds to 3 C) to surface Ni": {"ang": [2.4, 2.4], "bond_index_ICOBI": [0.23, 0.21]}, "adsorbate C (which had bonds to 1 Al and 3 H) to surface Ni": {"ang": [2.15, 2.2], "bond_index_ICOBI": [0.25, 0.17]}}, "height_of_its_lowest_Al_over_the_outermost_Ni_and_Si_ang": 2.08, "its_most_changed_bonds_free_and_adsorbed_ang": {"Al–C": [[1.953, 2.141], [1.953, 2.083], [1.953, 1.951]], "C–H": [[1.095, 1.108], [1.092, 1.099], [1.095, 1.09], [1.092, 1.095]]}, "angles_free_and_adsorbed_deg": {"at its bonded Al": [[120.0, 120.0, 120.0], [105.9, 108.7, 108.8]]}, "largest_move_in_the_slab_but_for_H_ang": {"Ni": 0.36}, "shortest_distance_to_its_periodic_images_ang": 5.54}, "parts_of_the_energy_eV": {"straining_the_slab": 0.52, "straining_the_adsorbate": 1.52, "between_its_periodic_images_without_the_slab": 0.0, "joining_the_two_in_those_shapes": -3.33}, "rVV10's_term_within_the_whole_eV": -0.46, "bader_charges_e": {"net_on_the_adsorbate's_atoms": 0.32, "at_its_closest_bonds_before_and_after": {"adsorbate Al (which had bonds to 3 C)": [2.35, 2.28], "adsorbate C (which had bonds to 1 Al and 3 H)": [-0.75, -0.58], "surface Ni": [-0.28, -0.24]}}, "dipole_of_the_free_adsorbate_debye": 0.0, "work_function_clean_and_covered_eV": [4.81, 4.36], "d_band_centre_of_the_clean_site_from_the_fermi_level_eV": {"Ni": -1.92}, "structure": {"about": "In Å, from the slab's nearest atom, with z along the outward normal.", "cell_ang": [[10.179, 0.0, 0.0], [0.0, 11.095, 0.0], [0.0, 0.0, 28.0]], "adsorbate": ["Al 1.08 -1.14 1.82", "C 3.05 -0.33 2.03", "H 3.66 -1.09 2.50", "H 2.44 0.14 2.83", "H 3.70 0.51 1.74", "C -0.31 0.38 2.14", "H 0.29 0.98 2.83", "H -1.06 -0.17 2.71", "H -0.87 1.12 1.56", "C 0.90 -2.46 3.24", "H -0.04 -3.01 3.15", "H 1.71 -3.20 3.23", "H 0.90 -1.98 4.23"], "nearest_atoms_of_the_slab": ["Ni 0.00 0.00 0.00", "Ni 2.58 -0.79 -0.02", "Ni 5.07 0.09 -0.30", "Si 1.80 -3.21 -0.21", "Si -0.82 -2.21 -0.28", "Ni -2.55 -0.64 -0.38", "Si 4.43 -2.17 -0.33", "Si 1.59 1.54 -0.41", "Si -3.42 1.53 -0.30", "Si -1.44 0.93 -1.66", "Si 3.55 0.94 -1.68", "Si -0.87 4.27 -0.23", "Si 0.97 -0.83 -1.85", "Ni 0.05 2.66 -1.70", "Ni -0.01 -4.64 -0.31"]}}, "as_the_other_functionals_relaxed_it": {"rev-vdW-DF2": {"lattice_longer_by_percent": 0.9, "binding": "Its Al is bonded to 2 Ni of the surface; 2 of its C are each bonded to 1 Ni of the surface. Within the slab 3 Ni–Si bonds formed.", "bond_from_its_Al_to_Ni_ang": 2.42, "clean_slab's_largest_move_from_r²SCAN+rVV10's_scaled_one_ang": 0.5}, "vdW-DF2": {"lattice_longer_by_percent": 4.0, "binding": "Its Al is bonded to 1 Ni of the surface; 1 of its C is bonded to 1 Ni of the surface. Within the slab 3 Ni–Si bonds opened and 2 Ni–Si bonds formed.", "bond_from_its_Al_to_Ni_ang": 2.49, "clean_slab's_largest_move_from_r²SCAN+rVV10's_scaled_one_ang": 0.5}}, "orbital_levels_from_the_vacuum_eV": {"about": "An empty level within 1.2 eV of the vacuum is left out.", "r²SCAN+rVV10": {"free_adsorbate": {"highest_filled": -6.51}}}, "notes_on_the_results": {"doubts": ["In vdW-DF2 the adsorbate moved the slab otherwise than in r²SCAN+rVV10, by up to 2.2 Å.", "In rev-vdW-DF2 an atom of the slab far from the adsorbate moved by 0.4 Å, so that value may depend on the size of the cell, and compare two forms of the slab."]}, "runs_below": "They are those on the slab with its adsorbate, and any that ran out of memory. The references' had like inputs, and are left out with their warnings. The first steps were stopped after six on purpose, which the DFT code can call a failure.", "run_times": ["relaxations with a learned potential, and not DFT (93 atoms): 48 s on one shared H100.", "search for poses with the learned potential PET-MAD-S 1.6.0 and D3 (93 atoms): 776 s on 16 vCPUs (Intel Xeon).", "r²SCAN+rVV10 first steps from several poses in the DFT code, 5 runs (93 atoms): 450 to 1,237 s each on 8 vCPUs (AMD EPYC).", "r²SCAN+rVV10 relaxation, 8 runs (93 atoms): 111 to 1,495 s each on 8 vCPUs (AMD EPYC, Intel Xeon).", "run in the DFT code that needed more memory, 2 runs: 50 to 575 s each on 8 vCPUs (AMD EPYC).", "r²SCAN+rVV10 single point (93 atoms): 416 s on 16 vCPUs (AMD EPYC).", "r²SCAN+rVV10 single point (93 atoms): 465 s on 8 vCPUs (AMD EPYC).", "rev-vdW-DF2 relaxation, 2 runs (93 atoms): 452 to 705 s each on 8 vCPUs (AMD EPYC).", "rev-vdW-DF2 single point, 2 runs (93 atoms): 138 to 154 s each on 8 vCPUs (AMD EPYC).", "vdW-DF2 relaxation, 2 runs (93 atoms): 403 to 1,061 s each on 8 vCPUs (AMD EPYC).", "vdW-DF2 single point, 2 runs (93 atoms): 144 to 175 s each on 8 vCPUs (AMD EPYC)."]}